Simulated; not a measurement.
{"title": "Electromigration barriers: the Si adatom on RhSi(100)", "crystal": {"formula": "RhSi", "structure": "B20", "space group": "P2_13 (198)", "r²SCAN conventional cell's edges in Å, and its angles": [4.683, 4.683, 4.683, 90.0, 90.0, 90.0]}, "face": "An ideal cut, bare and relaxed, with no search for a reconstruction or segregation. It has Rh and Si outermost. Of this plane's 2 ideal cuts it's the lowest in r²SCAN, at the exact composition. Of the 5 densest lattice planes that were compared, this has the lowest r²SCAN surface energy, as the mean of a cut's two sides. Those cuts are all between whole layers. A face with only part of its top layer wasn't among them, and can be lower.", "method": "Plane-wave PAW DFT, in a periodic slab of 80 atoms, 7.8 Å thick, with its lowest layers held, about 15 Å of vacuum and a dipole correction, at the perfect crystal's lattice at 0 K, with no spin–orbit coupling or zero-point energy. The learned potential PET-MAD proposed the starting structures, and gives none of the values. Structures and vibrations are r²SCAN's, without spin, with 0.25 eV of Gaussian smearing and k-points about 0.21 Å⁻¹ apart. Energies are single points on an interpolated mesh that is twice as fine, extrapolated from 0.15 eV of smearing to none, each with a search for lower electronic and magnetic states at 0.30 Å⁻¹. PBEsol and RPBE take those structures, scaled to their own volumes of the crystal. The smooth cutoff's middle is 450 eV in r²SCAN and 360 eV in the others. The vibrations of form 2, the saddle of hop 1 and the saddle of hop 2 were run separately, in 24 minutes on an H100, and aren't among its listed runs.", "lab_check": "This method missed its lab check. The main method differed from 11 measured barriers of a metal's own adatom, on faces of Al, Cu, Ir, Rh and W, by 22% on average (9 too high), and gave no value for 1 more. Our limit for passing is 20%. Vacancies, formation energies and compounds' faces are unchecked.", "our_tests": "In r²SCAN, on pure metals, larger slabs moved 47 defects' easiest barriers on average by 5% of their mean size (0.29 eV at most, and 8 by over 10%), their formation energies by 10% (0.22 eV, and 22), and 39 activation energies by 4% (0.28 eV, and 7). Denser k-points moved barriers and activation energies by under 1% on average, and δD's prefactor by up to twofold. Compounds' faces weren't tested so. A search can miss a lower form or route. ", "about": "As this defect travels it carries 1 Si atom with it. A migration barrier is the highest saddle of the lowest route found on which the defect advances without end, over the lowest form that has the same atoms, which needn't lie on that route. How much it carries depends on its number too, so the activation energy adds its formation energy, with atoms taken from or given to the bulk. That is an effective energy at 300 °C, with the chemical potentials that the bulk's single defects set at the exact composition. δD is its number per area in equilibrium, with its vibrations' entropy, times its diffusion coefficient and an atom's volume, on a terrace with no steps or thermal expansion. Neither δD nor the activation energy is given where it forms for under 0.15 eV in this slab, since a face with so cheap a defect wouldn't stay as it was cut. Rates are from classical harmonic transition-state theory, with the forms in equilibrium with each other, and are poor for barriers under about 0.15 eV. All methods use r²SCAN's vibrations of all the free atoms, in which any mode under 0.8 THz counts as that, but for a saddle's unstable one. Diffusion is that of a walk on the listed hops. A hop with no prefactor of its own takes that of r²SCAN's limiting one, and a form with no vibrations of its own takes the entropy of r²SCAN's lowest. The walk's count of parallel paths can be threefold off. The temperatures stand for a working chip, an accelerated test and the hottest step in making its wiring, at zero pressure. The current's force isn't calculated here. Lengths are in Å, volumes in Å³, charges in e and moments in μB. Bader charges are rough, and are left out where the program found their basins unstable.", "search": {"about": "The potential tried the extra atom's hops, alone and in exchange with a neighbour. The defect could have at most two further misplaced atoms or empty sites, within about 5 Å, and no deeper than 1.6 Å. It sought no saddle over 7 eV. r²SCAN screened the likely hops by single points, and refined the lowest routes by climbing-image elastic bands.", "on the potential": {"forms": 14, "elastic bands": 129}, "in r²SCAN": {"single points": 17, "relaxations": 3, "elastic bands": 4}}, "supercell": [[4.6829, -9.3657, 0.0], [9.3657, 4.6829, 0.0], [0.0, 0.0, 23.0]], "top layers of the clean face, in r²SCAN": {"Si": {"mean Bader charge": 0.7}, "Rh": {"mean Bader charge": -0.8}}, "forms, with energies over each method's lowest": [{"form": 1, "energy, eV": {"r²SCAN": 0.0, "PBEsol": 0.0, "RPBE": 0.0}, "in r²SCAN": {"parts": [{"part": "Si adatom", "height over the top": 1.27, "straight beneath": "no atom", "neighbours": {"Si": "1 at 2.38, 1 at 2.44", "Rh": "1 at 2.66, 1 at 2.71, 1 at 2.78"}, "Bader charge": 0.19}], "structure": {"elements, in order": "Si15Rh15Si26Rh25", "positions": [[6.2845, -6.2844, 6.5252], [3.0813, 0.7398, 7.387], [5.4227, -7.7641, 8.8667], [6.2845, -1.6016, 6.5252], [7.7642, -3.9431, 7.387], [5.4227, -3.0813, 8.8667], [6.2845, 3.0813, 6.5252], [7.7642, 0.7398, 7.387], [5.4227, 1.6016, 8.8667], [10.9673, -1.6016, 6.5252], [12.447, -3.9431, 7.387], [10.1055, -3.0813, 8.8667], [1.6016, -1.6016, 6.5252], [3.0813, -3.9431, 7.387], [10.1055, 1.6016, 8.8667], [5.3975, -8.6511, 6.5], [8.6511, -6.3097, 7.4122], [6.3097, -5.3975, 8.8414], [5.3975, -3.9683, 6.5], [8.6511, -1.6269, 7.4122], [6.3097, -0.7147, 8.8414], [5.3975, 0.7146, 6.5], [8.6511, 3.056, 7.4122], [10.9925, -5.3975, 8.8414], [10.0803, -3.9683, 6.5], [3.9682, -6.3097, 7.4122], [10.9925, -0.7147, 8.8414], [10.0803, 0.7146, 6.5], [3.9682, -1.6269, 7.4122], [1.6268, -0.7147, 8.8414], [8.6311, -5.4177, 9.69], [6.2938, -6.2572, 11.2241], [3.061, 0.7544, 12.0718], [5.5123, -7.756, 13.643], [8.614, -5.2922, 14.3704], [8.6334, -0.7306, 9.679], [6.2816, -1.604, 11.1906], [7.7776, -3.9242, 12.0766], [5.4521, -3.0887, 13.6429], [8.5778, -0.5961, 14.2647], [8.6371, 3.9513, 9.6824], [6.2783, 3.1138, 11.1964], [7.7708, 0.7692, 12.0665], [5.4216, 1.5029, 13.4583], [8.6225, 4.0551, 14.2599], [3.9527, -5.4112, 9.677], [10.9716, -1.5697, 11.2075], [12.465, -3.8976, 12.0639], [10.1555, -3.0669, 13.6357], [3.9199, -5.3099, 14.2543], [3.9411, -0.7386, 9.6759], [1.5969, -1.5772, 11.2053], [3.0716, -3.9262, 12.0614], [10.0842, 1.618, 13.6583], [3.9267, -0.6986, 14.273], [5.4847, 2.6166, 15.5615], [7.7276, -7.743, 9.7298], [5.4003, -8.6044, 11.1865], [8.6442, -6.2686, 12.0389], [6.2908, -5.3873, 13.5045], [7.8824, -7.7796, 14.351], [7.7295, -3.0666, 9.7276], [5.4017, -3.9365, 11.1843], [8.6526, -1.5729, 12.0166], [6.2755, -0.7455, 13.4427], [7.8241, -3.0122, 14.2844], [7.7313, 1.6158, 9.7276], [5.3878, 0.7302, 11.1576], [8.6437, 3.0857, 12.0154], [10.9798, -5.338, 13.4542], [7.7138, 1.6874, 14.3271], [12.4199, -3.0653, 9.7255], [10.0768, -3.9124, 11.1747], [3.9652, -6.2505, 12.0137], [10.934, -0.6941, 13.4981], [12.5387, -3.0156, 14.2916], [3.0476, -3.0704, 9.7165], [10.0877, 0.7518, 11.18], [3.9458, -1.6022, 12.0034], [1.5933, -0.7159, 13.4884], [3.1147, -3.0541, 14.2933]]}}}, {"form": 2, "energy, eV": {"r²SCAN": 0.17, "PBEsol": 0.17, "RPBE": 0.14}, "in r²SCAN": {"parts": [{"part": "Si adatom", "height over the top": 1.29, "straight beneath": "Rh, 4.4 down", "neighbours": {"Si": "2 at 2.39", "Rh": "2 at 2.69, 1 at 2.86"}}], "its vibrations' entropy over form 1's, in k": 0.5, "its share of these defects at 300 °C": 0.06}}, {"form": 3, "energy, eV": {"r²SCAN": 0.31, "PBEsol": 0.29, "RPBE": 0.26}, "in r²SCAN": {"parts": [{"part": "Si adatom", "height over the top": 1.5, "straight beneath": "no atom", "neighbours": {"Si": "1 at 2.31", "Rh": "1 at 2.44, 1 at 2.55, 1 at 3.00"}}]}}], "hops, with energies likewise": [{"hop": 1, "from form": 2, "to form": 1, "moves": ["Si goes 1.95 Å"], "saddle, eV": {"r²SCAN": 0.42, "PBEsol": 0.36, "RPBE": 0.38}, "r²SCAN Vineyard prefactor from form 1, THz": 6.3}, {"hop": 2, "from form": 1, "to form": 3, "moves": ["Si goes 2.3 Å"], "saddle, eV": {"r²SCAN": 0.44, "PBEsol": 0.36, "RPBE": 0.38}, "r²SCAN Vineyard prefactor from form 1, THz": 7.8}, {"hop": 3, "from form": 3, "to form": 2, "moves": ["Si goes 2.08 Å"], "saddle, eV": {"r²SCAN": 0.49, "PBEsol": 0.4, "RPBE": 0.42}, "r²SCAN Vineyard prefactor from form 1, THz": 8.1}, {"hop": 4, "from form": 3, "to form": 2, "moves": ["Si goes 3.15 Å"], "saddle, eV": {"r²SCAN": 0.65, "PBEsol": 0.71, "RPBE": 0.55}, "r²SCAN Vineyard prefactor from form 1, THz": 2.7}], "directions": {"along [001]": {"the hops in one period of r²SCAN's route, each in some orientation and sense": [3, 1, 2], "limiting hop": {"r²SCAN": 3, "PBEsol": 3, "RPBE": 3}, "migration barrier, eV": {"r²SCAN": 0.49, "PBEsol": 0.4, "RPBE": 0.42, "spread": "0.09 eV, or 20% of their mean size"}, "activation energy, with its formation, eV": {"r²SCAN": 1.68, "PBEsol": 1.65, "RPBE": 1.5, "spread": "0.17 eV, or 11% of their mean size"}, "rates": {"r²SCAN unstable mode, i THz": 3.0, "r²SCAN Vineyard prefactor from form 1, in the fixed cell, THz": 8.1, "log10 of the passages over one such saddle each way, per second, over the number of defects in the lowest form": {"100 °C": {"r²SCAN": 6.3, "PBEsol": 7.5, "RPBE": 7.2, "spread": 1.2}, "300 °C": {"r²SCAN": 8.6, "PBEsol": 9.4, "RPBE": 9.2, "spread": 0.8}, "400 °C": {"r²SCAN": 9.2, "PBEsol": 9.9, "RPBE": 9.8, "spread": 0.7}}}, "log10 of the defect's own diffusion coefficient at 300 °C, in cm²/s": {"r²SCAN": -6.3, "PBEsol": -5.6, "RPBE": -5.8}, "log10 of δD, in cm³/s": {"100 °C": {"r²SCAN": -31.3, "PBEsol": -31.1, "RPBE": -29.0, "spread": 2.3}, "300 °C": {"r²SCAN": -23.5, "PBEsol": -23.4, "RPBE": -22.0, "spread": 1.5}, "400 °C": {"r²SCAN": -21.3, "PBEsol": -21.2, "RPBE": -20.1, "spread": 1.2}}, "limiting saddle, in r²SCAN": {"moving atoms": [{"element": "Si", "off the straight line": 0.29, "neighbours": {"Rh": "1 at 2.35, 1 at 2.48", "Si": "1 at 2.75, 1 at 2.81, 1 at 3.03"}, "Bader charge": 0.48}], "structure": {"elements, in order": "Si15Rh15Si26Rh25", "positions": [[6.2845, -6.2844, 6.5252], [3.0813, 0.7398, 7.387], [5.4227, -7.7641, 8.8667], [6.2845, -1.6016, 6.5252], [7.7642, -3.9431, 7.387], [5.4227, -3.0813, 8.8667], [6.2845, 3.0813, 6.5252], [7.7642, 0.7398, 7.387], [5.4227, 1.6016, 8.8667], [10.9673, -1.6016, 6.5252], [12.447, -3.9431, 7.387], [10.1055, -3.0813, 8.8667], [1.6016, -1.6016, 6.5252], [3.0813, -3.9431, 7.387], [10.1055, 1.6016, 8.8667], [5.3975, -8.6511, 6.5], [8.6511, -6.3097, 7.4122], [6.3097, -5.3975, 8.8414], [5.3975, -3.9683, 6.5], [8.6511, -1.6269, 7.4122], [6.3097, -0.7147, 8.8414], [5.3975, 0.7146, 6.5], [8.6511, 3.056, 7.4122], [10.9925, -5.3975, 8.8414], [10.0803, -3.9683, 6.5], [3.9682, -6.3097, 7.4122], [10.9925, -0.7147, 8.8414], [10.0803, 0.7146, 6.5], [3.9682, -1.6269, 7.4122], [1.6268, -0.7147, 8.8414], [8.6336, -5.4144, 9.6789], [6.2797, -6.2789, 11.1664], [3.0819, 0.7641, 12.0637], [5.4611, -7.7577, 13.6071], [8.6303, -5.3494, 14.2985], [8.6343, -0.7316, 9.6758], [6.2897, -1.5751, 11.2043], [7.7657, -3.9266, 12.0592], [5.4153, -3.0249, 13.5709], [8.603, -0.6611, 14.3006], [8.6309, 3.9517, 9.6781], [6.2828, 3.1036, 11.213], [7.776, 0.7524, 12.0704], [5.4652, 1.6122, 13.6342], [8.5983, 4.0453, 14.262], [3.9466, -5.4129, 9.6806], [10.9697, -1.5805, 11.2128], [12.4446, -3.9189, 12.0627], [10.1329, -3.0571, 13.6695], [3.9267, -5.3075, 14.3099], [3.9521, -0.7282, 9.6746], [1.5936, -1.5815, 11.2015], [3.0783, -3.9275, 12.0697], [10.1453, 1.6163, 13.6172], [3.9178, -0.6344, 14.2684], [1.7454, 4.9968, 15.7429], [7.738, -7.753, 9.7199], [5.3932, -8.6139, 11.177], [8.6406, -6.2676, 12.0181], [6.29, -5.3853, 13.4806], [7.8163, -7.7169, 14.3025], [7.73, -3.0636, 9.7301], [5.3976, -3.9343, 11.1886], [8.6532, -1.6077, 12.0313], [6.2811, -0.6972, 13.4783], [7.7453, -3.02, 14.3381], [7.7326, 1.6166, 9.7263], [5.4044, 0.758, 11.1879], [8.639, 3.0988, 12.0135], [10.9562, -5.3679, 13.4908], [7.8229, 1.6347, 14.2926], [12.4125, -3.0623, 9.7275], [10.0806, -3.9375, 11.1733], [3.9637, -6.2593, 12.0224], [10.9493, -0.6982, 13.4908], [12.5101, -3.0328, 14.2851], [3.0476, -3.0674, 9.7289], [10.0764, 0.742, 11.1833], [3.9564, -1.5751, 12.002], [1.5888, -0.6994, 13.4743], [3.1323, -3.03, 14.295]]}}}, "across [001]": {"the hops in one period of r²SCAN's route, each in some orientation and sense": [4, 3], "limiting hop": {"r²SCAN": 4, "PBEsol": 4, "RPBE": 4}, "migration barrier, eV": {"r²SCAN": 0.65, "PBEsol": 0.71, "RPBE": 0.55, "spread": "0.16 eV, or 25% of their mean size"}, "form 1 isn't on this route, whose barrier from its own lowest form is, in eV": {"r²SCAN": 0.49, "PBEsol": 0.54, "RPBE": 0.41}, "activation energy, with its formation, eV": {"r²SCAN": 1.84, "PBEsol": 1.96, "RPBE": 1.63, "spread": "0.33 eV, or 18% of their mean size"}, "rates": {"r²SCAN unstable mode, i THz": 1.4, "r²SCAN Vineyard prefactor from form 1, in the fixed cell, THz": 2.7, "log10 of the passages over one such saddle each way, per second, over the number of defects in the lowest form": {"100 °C": {"r²SCAN": 3.6, "PBEsol": 2.9, "RPBE": 5.0, "spread": 2.1}, "300 °C": {"r²SCAN": 6.7, "PBEsol": 6.2, "RPBE": 7.6, "spread": 1.4}, "400 °C": {"r²SCAN": 7.5, "PBEsol": 7.1, "RPBE": 8.3, "spread": 1.2}}}, "log10 of the defect's own diffusion coefficient at 300 °C, in cm²/s": {"r²SCAN": -8.0, "PBEsol": -8.5, "RPBE": -7.1}, "log10 of δD, in cm³/s": {"100 °C": {"r²SCAN": -33.9, "PBEsol": -35.5, "RPBE": -31.1, "spread": 4.4}, "300 °C": {"r²SCAN": -25.2, "PBEsol": -26.2, "RPBE": -23.4, "spread": 2.8}, "400 °C": {"r²SCAN": -22.8, "PBEsol": -23.7, "RPBE": -21.2, "spread": 2.5}}, "limiting saddle, in r²SCAN": {"moving atoms": [{"element": "Si", "off the straight line": 0.64, "neighbours": {"Rh": "1 at 2.26", "Si": "1 at 2.31, 1 at 3.11"}, "Bader charge": 0.57}], "structure": {"elements, in order": "Si15Rh15Si26Rh25", "positions": [[6.2845, -6.2844, 6.5252], [3.0813, 0.7398, 7.387], [5.4227, -7.7641, 8.8667], [6.2845, -1.6016, 6.5252], [7.7642, -3.9431, 7.387], [5.4227, -3.0813, 8.8667], [6.2845, 3.0813, 6.5252], [7.7642, 0.7398, 7.387], [5.4227, 1.6016, 8.8667], [10.9673, -1.6016, 6.5252], [12.447, -3.9431, 7.387], [10.1055, -3.0813, 8.8667], [1.6016, -1.6016, 6.5252], [3.0813, -3.9431, 7.387], [10.1055, 1.6016, 8.8667], [5.3975, -8.6511, 6.5], [8.6511, -6.3097, 7.4122], [6.3097, -5.3975, 8.8414], [5.3975, -3.9683, 6.5], [8.6511, -1.6269, 7.4122], [6.3097, -0.7147, 8.8414], [5.3975, 0.7146, 6.5], [8.6511, 3.056, 7.4122], [10.9925, -5.3975, 8.8414], [10.0803, -3.9683, 6.5], [3.9682, -6.3097, 7.4122], [10.9925, -0.7147, 8.8414], [10.0803, 0.7146, 6.5], [3.9682, -1.6269, 7.4122], [1.6268, -0.7147, 8.8414], [8.6302, -5.4147, 9.6906], [6.3031, -6.2492, 11.2281], [3.0736, 0.7216, 12.0362], [5.4645, -7.7572, 13.6205], [8.6949, -5.6474, 14.4147], [8.6302, -0.7325, 9.6706], [6.2882, -1.589, 11.2051], [7.7845, -3.9027, 12.1244], [5.4707, -3.0539, 13.6261], [8.6116, -0.5764, 14.2573], [8.6319, 3.9556, 9.6758], [6.2709, 3.105, 11.2032], [7.7623, 0.7721, 12.0516], [5.4625, 1.616, 13.6193], [8.5997, 4.0583, 14.2371], [3.9544, -5.4132, 9.6796], [10.9631, -1.5886, 11.2038], [12.4478, -3.9117, 12.0556], [10.1168, -3.082, 13.6983], [3.9516, -5.3264, 14.2534], [3.9505, -0.7313, 9.6733], [1.5937, -1.5837, 11.1904], [3.0858, -3.9406, 12.0486], [10.1459, 1.5875, 13.6161], [3.9132, -0.7127, 14.2435], [3.7927, 5.2501, 16.1273], [7.7295, -7.7423, 9.7249], [5.4066, -8.6057, 11.1837], [8.6391, -6.2971, 12.0379], [6.3554, -5.3474, 13.5153], [7.7746, -7.8555, 14.2703], [7.7342, -3.0665, 9.7299], [5.4087, -3.94, 11.1845], [8.6464, -1.5692, 12.0108], [6.2645, -0.6772, 13.4531], [7.7955, -2.8652, 14.3775], [7.7323, 1.6173, 9.7165], [5.3929, 0.7543, 11.1697], [8.6379, 3.0972, 11.9894], [10.9729, -5.3687, 13.4736], [7.8204, 1.6746, 14.2843], [12.4111, -3.067, 9.7272], [10.0568, -3.932, 11.1975], [3.976, -6.2633, 12.0157], [10.9584, -0.71, 13.4696], [12.5145, -3.0236, 14.281], [3.0466, -3.0712, 9.7194], [10.0774, 0.7423, 11.1701], [3.9565, -1.6054, 11.991], [1.56, -0.7544, 13.4701], [3.1446, -3.0656, 14.2789]]}}}}, "for reference, copper's adatom on (111), calculated alike": {"migration barrier, eV": {"r²SCAN": 0.05, "PBEsol": 0.05, "RPBE": 0.05}, "activation energy, with its formation, eV": {"r²SCAN": 0.94, "PBEsol": 0.99, "RPBE": 0.75}}, "run_times": ["r²SCAN relaxation of the crystal, and its stresses in each functional, in the DFT code (8 atoms): 77 s on 16 vCPUs (AMD EPYC).", "r²SCAN relaxation of the clean face in the DFT code (16 atoms): 21 s on 16 vCPUs (AMD EPYC).", "r²SCAN relaxation, 4 runs (80 to 81 atoms): 33 to 169 s each on 16 vCPUs (AMD EPYC, AMD EPYC 9755, Intel Xeon).", "r²SCAN single point, with a search for lower electronic states, in the DFT code, 4 runs (80 to 81 atoms): 19 to 25 s each on one H100.", "PBEsol single point, with a search for lower electronic states, in the DFT code, 4 runs (80 to 81 atoms): 110 to 302 s each on 16 vCPUs (AMD EPYC, Intel Xeon, Intel Xeon 6975P-C, Intel Xeon Platinum 8488C).", "RPBE single point, with a search for lower electronic states, in the DFT code, 6 runs (80 to 81 atoms): 94 to 264 s each on 16 vCPUs (AMD EPYC, Intel Xeon, Intel Xeon 6975P-C).", "r²SCAN vibrations in the DFT code (80 atoms): 110 s on one H100.", "search for forms and paths on a learned potential, 2 runs (81 atoms): 735 to 830 s each on 16 vCPUs (AMD EPYC, Intel Xeon).", "r²SCAN single points on proposed structures in the DFT code, 3 runs (81 atoms): 265 to 367 s each on 16 vCPUs (AMD EPYC 9755, Intel Xeon 6975P-C, Intel Xeon Platinum 8488C).", "r²SCAN climbing-image elastic band in the DFT code, 4 runs (81 atoms): 476 to 969 s each on 16 vCPUs (AMD EPYC, Intel Xeon, Intel Xeon 6975P-C).", "r²SCAN single point, with a search for lower electronic states, in the DFT code, 4 runs (81 atoms): 330 to 478 s each on 16 vCPUs (Intel Xeon, Intel Xeon 6975P-C).", "PBEsol single point, with a search for lower electronic states, in the DFT code, 4 runs (81 atoms): 18 to 25 s each on one H100.", "RPBE single point, with a search for lower electronic states, in the DFT code, 2 runs (81 atoms): 23 to 28 s each on one H100.", "r²SCAN vibrations, for some of the atoms, in the DFT code, 4 runs (81 atoms): 114 to 123 s each on one H100.", "r²SCAN vibrations, for some of the atoms, in the DFT code, 8 runs (81 atoms): 3,131 to 8,366 s each on 16 vCPUs (AMD EPYC, Intel Xeon, Intel Xeon 6975P-C).", "r²SCAN single points on proposed structures in the DFT code (81 atoms): 9 s on one H100."]}